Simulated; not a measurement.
{"formula": "Li2ZnGe", "space_group": "F-43m", "property": "the gap, split-off energies, and Rashba and valley splittings of an insulator", "method": {"name": "a study of the band edges with spin–orbit coupling, starting from the crystal as relaxed in r²SCAN", "program": "dft", "settings": {"functional": "r2SCAN"}, "run_in": "r²SCAN with spin–orbit coupling", "as_run": ["The DFT code calculated the crystal again in r²SCAN with spin–orbit coupling, self-consistently and with no atom moved."], "in_general": "The DFT code finds the band edges self-consistently with spin–orbit coupling, on the ground state's structure. A Rashba or other linear coefficient is half the slope at which the spins' branches part, from where time reversal joins them. In r²SCAN, split-off energies lie typically 5% under the measurements in Carrier and Wei (arXiv:cond-mat/0403409). One giant Rashba splitting matches Sakano's photoemission (arXiv:1205.3005). The gaps are too narrow. The DFT code gives the levels and spins. Our own scripts take their differences and slopes, and take the crystal field out of a split-off energy by Hopfield's model."}, "notes": ["The DFT code calculated the crystal again in r²SCAN with spin–orbit coupling, self-consistently and with no atom moved."], "values": {"band_gap_with_spin–orbit_coupling_in_r²SCAN_in_eV": 0.22, "split-off_energy_of_the_valence_edge_in_r²SCAN_in_eV": 0.194, "spin_splitting_at_the_valence_edge_in_r²SCAN_in_meV": 0, "linear_coefficient_of_the_valence_edge's_spin_splitting_in_r²SCAN_in_eV_Å": null, "share_of_Rashba's_pattern_in_the_valence_edge's_spins_in_r²SCAN_in_%": null, "share_of_the_valence_edge's_spins_on_one_axis_in_r²SCAN_in_%": null, "overall_share_of_the_valence_edge's_spins_on_one_axis_in_r²SCAN_in_%": null, "split-off_energy_of_the_conduction_edge_in_r²SCAN_in_eV": null, "spin_splitting_at_the_conduction_edge_in_r²SCAN_in_meV": 0, "linear_coefficient_of_the_conduction_edge's_spin_splitting_in_r²SCAN_in_eV_Å": 0.04, "share_of_Rashba's_pattern_in_the_conduction_edge's_spins_in_r²SCAN_in_%": 0, "share_of_the_conduction_edge's_spins_on_one_axis_in_r²SCAN_in_%": null, "overall_share_of_the_conduction_edge's_spins_on_one_axis_in_r²SCAN_in_%": null, "valley_splitting_of_the_valence_edge_in_r²SCAN_in_meV": 0}, "structure": {"cell": {"a": 6.099}, "sites": [["Li", "4a", 0, 0, 0], ["Li", "4c", 0.25, 0.25, 0.25], ["Zn", "4b", 0.5, 0.5, 0.5], ["Ge", "4d", 0.75, 0.75, 0.75]], "relaxed_in": "r²SCAN", "starting_structure": "a measured one from the Crystallography Open Database"}, "notes_on_the_results": {"notes": ["Band gap with the coupling: 0.22 eV, indirect, from Γ to X, against 0.29 eV without it.", "Without the coupling, the valence edge at Γ is a threefold level. With it, the edge there is fourfold, counting spins, and a twofold level lies 194 meV lower, which is the split-off energy.", "Without the coupling, the conduction edge isn't a threefold level that lies clear of the other bands, so it gets no split-off energy.", "Spins at the valence edge: the band's two branches lie within 1 meV of each other. At Γ the level is fourfold, or nearly, so no one linear coefficient describes it.", "Spins at the conduction edge: the band's two branches lie within 1 meV of each other. Near X they have no splitting that is linear in k, or one with a coefficient under 0.05 eV Å."]}, "run_times": {"this_calculation": ["r²SCAN+SOC single point with band energies (4 atoms, 7×7×7 k-mesh, with a search for the band edges over many further k-points): 5 s on 4 vCPUs (AMD EPYC)."]}}